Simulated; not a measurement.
{"formula": "ZnFeGe2O6", "space_group": "C2/c", "property": "magnetic ground state among collinear orders", "method": {"name": "r²SCAN+U (U = 2.5 eV on Fe)", "program": "dft", "known_error": "On oxides and halides with a U in our tests, it told rightly whether a magnet has a net moment or is an antiferromagnet in 158 of 184, missed measured ordered moments by 0.3 μB on average, and gave an order to 10 of 11 that really have none. Its competing phases and elements may have used one too. Put on one zero, their energies agreed within 0.13 meV per atom in nine of ten, but about one magnetic run in fifty ended in another state."}, "notes": ["The moments are spins alone, and a site's is that within a sphere whose radius is about 0.4 of its atom's shortest bond.", "A label such as O2 counts that element's sites, in the structure's order.", "In our tests on oxides, the gap in r²SCAN with a U missed measured ones by 0.5 eV on average, and was about as often too wide as too narrow."], "caution": "Some of these results are doubtful; see the notes after them.", "values": {"magnetic_order": "antiferromagnetic", "kind_of_order_is_decided_in_this_method": true, "net_moment_μB_per_formula_unit": 0.0, "site_moments_μB": {"Fe": [3.48, -3.48], "O2": [0.05, -0.05]}, "list_of_orders": [{"order": "the ground state's order (spins opposed in none of the Fe–Fe pairs at 3.09 Å, all at 5.81 Å and all at 6.68 Å)", "energy_meV_per_magnetic_atom": -1.9}, {"order": "spins opposed in none of the Fe–Fe pairs at 3.09 Å, half at 5.81 Å and half at 6.68 Å", "energy_meV_per_magnetic_atom": -1.0}, {"order": "parallel spins", "energy_meV_per_magnetic_atom": 0}, {"order": "spins opposed in half of the Fe–Fe pairs at 3.09 Å, all at 5.81 Å and half at 6.68 Å", "energy_meV_per_magnetic_atom": 2.4}, {"order": "spins opposed in all of the Fe–Fe pairs at 3.09 Å, all at 5.81 Å and none at 6.68 Å", "energy_meV_per_magnetic_atom": 6.2}]}, "structure": {"cell": {"a": 9.756, "b": 9.132, "c": 5.19, "beta": 101.58}, "sites": [["Zn", "4e", 0, 0.2321, 0.25], ["Fe", "4e", 0, 0.592, 0.25], ["Ge", "8f", 0.1986, 0.0927, 0.7786], ["O", "8f", 0.1143, 0.2405, 0.6119], ["O", "8f", 0.119, 0.4081, 0.1428], ["O", "8f", 0.1412, 0.067, 0.0838]], "relaxed_in": "r²SCAN+U (U = 2.5 eV on Fe)", "starting_structure": "a calculated one from the Materials Project"}, "ground_state": {"method": "r²SCAN+U", "program": "dft", "energy_above_hull_meV_per_atom": 26}, "notes_on_the_results": {"notes": ["By their coarse meshes of k-points, the list's energies can be several meV off.", "Spins are parallel out to 5.19 Å, and opposed in all of the Fe–Fe pairs at 5.81 Å and in all at 6.63 Å. The spins form alternating (100) layers, 4.8 Å apart.", "This is the lowest state found from 11 collinear starts. The list's distances and energies, per Fe, are from rougher runs with fewer k-points, on the structure relaxed from parallel spins. With the full k-points, and relaxed only where that promised a gain, this state lies 1.9 meV per Fe below parallel spins. Relaxing this order promised next to no gain, so its structure is the one to which the parallel start relaxed. The list leaves out further states, from +3.2 up.", "The electrons with a U may settle in several states, and this is the lowest that a search found in this cell."]}}